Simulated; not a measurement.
{"step": "H2* + Br* → HBr* + H*", "face": "D0₂₃-ZrAl₃(110)", "about": "Part of a network of reactions for the thermal atomic layer deposition of ZrAl3 on itself. The slab was cut from the crystal at rev-vdW-DF2's lattice (a = 4.007, c = 17.296 Å), and is 8.6 Å thick, with its lowest 57% of atoms held and Al outermost. In rev-vdW-DF2 it had the lowest surface energy of 26 endings of 5 low-index faces that aren't polar, each in its smallest cell, at chemical potentials midway between those of the film's equilibria with its two neighbouring solids. In rev-vdW-DF2's tests of this slab with Cl, CO and an adatom, a finer k-mesh than the energies' moved an energy of adsorption by up to 0.03 eV (1.9%), a wider cell (where the site was the same) by 0.01 eV (0.7%), and more held layers by 0.05 eV (3.6%), where the percentages are of those energies' mean size. The film is taken to be this form of the crystal, though it may grow in another, or be amorphous.", "method": "Plane-wave PAW DFT in our DFT code. rev-vdW-DF2 made the structures and vibrations, from starts that learned potentials proposed, and r²SCAN+rVV10, optB88-vdW and RPBE are single points on those structures. optB88-vdW is close kin to rev-vdW-DF2, so their agreement shows little, and RPBE has no dispersion, so it binds large fragments too weakly. A star marks what is adsorbed. Each fragment is alone in its cell on a clean face, where a film that grows is crowded and rough. Energies are electronic, with no zero-point energy unless they say so. The slab is Al66Zr18, with its lowest 48 atoms held, in a cell of 1.47 nm² by 25 Å, with a dipole correction. Its k-mesh is 2×2 shifted for structures and 3×3 shifted for energies, which are extrapolated from a Gaussian smearing of 0.2 eV. Each energy had a search for lower electronic states. rev-vdW-DF2's also tested for a magnet, and the other methods have spin only where it found one. Wavenumbers are with the slab held still, so by the reduced mass the stretch of a bond to one of its atoms is too low, by up to about half where that atom is much the lighter. Reactants and products are each at their lowest found, and apart, from runs that aren't among those timed here. For a metal complex that any cycle doses, a whole silane, H2, O2, O3 and N2O, that is only among the forms in which it lands from the gas. Atoms count as bonded within 1.22 times the sum of their covalent radii plus 0.1 Å, and hollows of different stacking aren't told apart.", "search": "The learned potential PET-MAD began 18 scans and 40 guesses with the bonds half made, and refined the lowest, which it also tried at 24 other places. Another learned potential climbed from 32 copies of the lowest tops. DFT tried 4 of the lowest paths, and a lower one may exist. Moves between sites and conformers are taken to be faster than the step. One calculator jumped between all these structures, which is the likely cause of any warning on its trajectory's energy.", "known_errors": ["Against 15 barriers of small molecules on Ru, Rh, Ir and NiAl, derived from measurements (three are those of functionals that match molecular beams, one of them RPBE), the mean absolute error was 0.41 eV (46% of the mean size) in rev-vdW-DF2, 0.50 (55%) in r²SCAN+rVV10, 0.35 (39%) in optB88-vdW and 0.16 (18%) in RPBE. On average rev-vdW-DF2 put the 7 from the gas 0.56 eV (77%) too low, the 5 splittings on the surface 0.29 eV (31%) too low and the 3 recombinations 0.28 eV (22%) too high. In rev-vdW-DF2, 29 differences between them of over 0.2 eV (0.87 on average) were 58% off, and 86% had the right sign. So rev-vdW-DF2 missed our pass mark (0.2 eV and 25%, with differences under 50% off and 85% right in sign). RPBE met it. Trends between faces are barely tested. No measured case had a halogen, a precursor or a large ligand, or was on Mo or a silicide.", "A random 162 steps were searched again on PET-MAD alone, about three times as hard and from another seed. In rev-vdW-DF2 its top was over 0.1 eV lower (about 14% of a typical barrier) in 24, and that much higher in 11. Only 10 of the lower ones were converged saddles that lead to the products, and those were at most 0.5 eV lower.", "As a test of the program alone, VASP made r²SCAN+rVV10 single points on the same structures for 1099 steps of smaller fragments without spin. Its barriers differed from our DFT code's by a mean 0.004 eV (0.6% of their mean size), and by at most 0.03."], "outcome": "The top is a saddle that was converged on DFT's forces, with a negative curvature along its mode. DFT relaxations from its two sides gave the structures before and after it. Those could stop at 0.05 eV/Å, so either may be a shelf and no true minimum.", "top_above_the_reactants_eV": {"rev-vdW-DF2": 1.53, "r²SCAN+rVV10": 1.61, "optB88-vdW": 1.59, "RPBE": 1.6, "range": "0.08 eV, 5% of their mean size (0.08 eV without RPBE)"}, "reaction_energy_eV": {"rev-vdW-DF2": 1.4, "r²SCAN+rVV10": 1.46, "optB88-vdW": 1.45, "RPBE": 1.44, "range": "0.06 eV, 4% of their mean size (0.06 eV without RPBE)", "signs": "agree"}, "rates": {"about": "By transition-state theory, at kT/h over the highest in free energy of the top and the two sides, with no tunnelling, diffusion or count of equivalent paths. Where two fragments meet, a constant is per site, and is to be multiplied by both coverages. The adsorbate's atoms vibrate harmonically on a rigid slab, with imaginary modes and those under 50 cm⁻¹ raised to that, which understates the entropy of what is loosely bound.", "°C": [200, 300, 400], "forward": {"rev-vdW-DF2_zero_point_change_to_the_top_eV": -0.01, "rev-vdW-DF2_prefactor_over_the_top_at_300_°C_per_s": "2.3e+10", "log10_rate_constant_per_s": {"rev-vdW-DF2": [-5.7, -3.1, -1.2], "r²SCAN+rVV10": [-6.6, -3.8, -1.8], "optB88-vdW": [-6.4, -3.6, -1.6], "RPBE": [-6.4, -3.6, -1.7], "range": [0.9, 0.7, 0.6], "range_without_RPBE": [0.9, 0.7, 0.6]}}, "backward": {"rev-vdW-DF2_zero_point_change_to_the_top_eV": -0.01, "rev-vdW-DF2_prefactor_over_the_top_at_300_°C_per_s": "2.3e+12", "log10_rate_constant_per_s": {"rev-vdW-DF2": [11.1, 11.3, 11.5], "r²SCAN+rVV10": [10.8, 11.1, 11.3], "optB88-vdW": [11.0, 11.2, 11.4], "RPBE": [10.7, 11.0, 11.2], "range": [0.4, 0.3, 0.3], "range_without_RPBE": [0.3, 0.2, 0.2]}}}, "in_rev-vdW-DF2": {"apart": {"H2*": "no bond to the slab", "Br*": "Br to 2 Al", "HBr*": "no bond to the slab", "H*": "H to 2 Al"}, "along_the_path": {"before": {"eV_against_the_top_on_the_structures_mesh": -0.97, "parting_H1–H2_Å": 0.91, "forming_H2–Br3_Å": 2.86, "bonded": "H to 1 Zr (×2); Br to 1 Al"}, "top": {"eV_against_the_top_on_the_structures_mesh": 0.0, "parting_H1–H2_Å": 1.73, "forming_H2–Br3_Å": 1.47, "bonded": "H to 1 Al and 1 Zr"}, "after": {"eV_against_the_top_on_the_structures_mesh": 0.0, "parting_H1–H2_Å": 1.91, "forming_H2–Br3_Å": 1.46, "bonded": "H to 1 Al and 1 Zr"}}, "at_the_top": {"bonds_to_the_slab_Å": {"H1–Al(s)": [1.91], "H1–Zr(s)": [2.03]}, "own_bonds_Å": {"H2–Br3": 1.47}, "bader_charge_e": -0.82, "bader_charges_e": {"H1": -0.74, "H2": 0.15, "Br3": -0.23}, "work_function_eV": {"clean": 4.21, "with_it": 4.32}, "d_band_centre_of_the_bonded_atoms_when_clean_eV": 1.24, "largest_move_of_a_slab_atom_Å": 0.1, "wavenumbers_cm-1": "14 16 41 211 308 325 795 1136 2076", "structure_Å": "H1 0.00 0.00 0.43; H2 1.10 -0.48 1.68; Br3 1.94 -0.65 2.87; Zr(s) 0.42 -0.66 -1.45; Al(s) -0.10 1.85 0.00"}}, "doubts": ["Some of these results are doubtful; see the notes after them."], "notes_on_the_results": {"doubts": ["On a rigid slab the saddle has no imaginary mode, so its lowest one is left out of the rates."]}, "run_times": ["a search for a fragment's poses with the learned potential PET-MAD (86 atoms): 144 s on 16 vCPUs (AMD EPYC).", "a search for a step's saddles with the learned potential PET-MAD (87 atoms): 2,427 s on 16 vCPUs (AMD EPYC).", "rev-vdW-DF2 search for a saddle and its ends in our DFT code, with the learned potential PET-MAD choosing the steps, 2 runs (87 atoms): 855 to 1,059 s each on 16 vCPUs (Intel Xeon).", "rev-vdW-DF2 relaxation of a slab in our DFT code (84 atoms): 34 s on 16 vCPUs (Intel Xeon).", "rev-vdW-DF2 single point on a slab in our DFT code, with a search for lower electronic states, 3 runs (84 to 87 atoms): 63 to 272 s each on 16 vCPUs (AMD EPYC, Intel Xeon).", "r²SCAN+rVV10 single point on a slab in our DFT code, with a search for lower electronic states, 2 runs (84 to 87 atoms): 99 to 285 s each on 16 vCPUs (AMD EPYC, Intel Xeon).", "optB88-vdW single point on a slab in our DFT code, with a search for lower electronic states, 2 runs (84 to 87 atoms): 56 to 72 s each on 16 vCPUs (AMD EPYC, Intel Xeon).", "RPBE single point on a slab in our DFT code, with a search for lower electronic states, 2 runs (84 to 87 atoms): 27 to 31 s each on 16 vCPUs (AMD EPYC).", "searches for saddles and their ends with a learned potential, and not DFT (87 atoms): 20 s on one shared H100.", "rev-vdW-DF2 force constants of an adsorbate by finite differences in our DFT code (87 atoms): 536 s on 16 vCPUs (Intel Xeon)."]}